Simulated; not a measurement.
{"formula": "SrNi(CN)4·5H2O", "space_group": "C2/m", "property": "orbital make-up of the electronic states", "method": {"name": "r²SCAN+rVV10, with Löwdin's projections of the states", "program": "our DFT code", "known_error": "In our tests on 61 crystals, our DFT code and VASP agreed within 0.05 eV on a centre and 1 point on a share nine times in ten, but another choice of orbitals often changes a share by 10 to 60% of itself, and typically moves a centre by 0.1 eV, or by 0.3 for an early metal's d and 0.7 for a metal's p."}, "notes": ["Our DFT code projects the states on free atoms' orbitals, made orthogonal by Löwdin's method, and our own script averages over energy, so counts and shares are approximate.", "A shell's centre is the mean energy of the middle 80% of its filled states, over all its element's atoms, and its marks are the means around their 10% and 90% points. Its count includes its share of the bonds, so a formally empty shell has one too.", "What a shell has below the lowest energy that is counted, as in the 2s bands of N, O and F, is left out, so its count can be short.", "Energies are from the valence-band top, and states are counted down to −12 eV. A shell may have gaps between its marks, so its centre is a mean and needn't be a level. Weight in a distant band can pull a mark far out, and the centre too.", "The shares of the highest filled and the lowest empty state are means over any states that are degenerate with them. Those within 0.3 eV can differ, since a flatter band nearby can outweigh that state.", "The rest of the states lies in shells that aren't named, such as most elements' outer s, or in no orbital, as between the atoms. Most metals' empty p shells aren't projected on, so their neighbours' counts and shares take in part of that weight.", "The empty d shell of Sr is projected on for the shares, and not for the counts.", "The d shell of Sr is wide enough to take in part of the neighbours' states, so its weight in the filled states can be too high.", "The remaining notes are on the crystal's structure and ground state.", "The gap in r²SCAN+rVV10 is typically 20 to 30% too narrow, by our tests."], "structure": {"cell": {"a": 10.314, "b": 15.148, "c": 6.833, "beta": 97.12}, "sites": [["Sr", "4g", 0, 0.3716, 0], ["Ni", "2a", 0, 0, 0], ["Ni", "2c", 0, 0, 0.5], ["C", "4g", 0, 0.1208, 0], ["C", "4h", 0, 0.121, 0.5], ["C", "4i", 0.1733, 0, 0.9656], ["C", "4i", 0.173, 0, 0.4743], ["O", "4i", 0.4934, 0, 0.2515], ["O", "8j", 0.1533, 0.3193, 0.3156], ["O", "8j", 0.188, 0.3232, 0.802], ["N", "4g", 0, 0.1975, 0], ["N", "4h", 0, 0.1978, 0.5], ["N", "4i", 0.2845, 0, 0.9509], ["N", "4i", 0.2849, 0, 0.4654], ["H", "4i", 0.4165, 0, 0.3229], ["H", "4i", 0.4297, 0, 0.6495], ["H", "8j", 0.1024, 0.2789, 0.3889], ["H", "8j", 0.1901, 0.3619, 0.4125], ["H", "8j", 0.2157, 0.2641, 0.7692], ["H", "8j", 0.2307, 0.1465, 0.1574]], "relaxed_in": "r²SCAN+rVV10", "starting_structure": "a calculated one from the Open Quantum Materials Database"}, "values": {"filled_shells": {"Ni 3d": {"electrons_per_atom": 8.6, "centre_eV": -1.76, "lower_mark_eV": -5.4, "upper_mark_eV": -0.5}, "C 2p": {"electrons_per_atom": 2.5, "centre_eV": -3.98, "lower_mark_eV": -7.1, "upper_mark_eV": -2.5}, "O 2p": {"electrons_per_atom": 5.0, "centre_eV": -4.65, "lower_mark_eV": -8.2, "upper_mark_eV": -2.3}, "N 2p": {"electrons_per_atom": 3.7, "centre_eV": -3.4, "lower_mark_eV": -5.7, "upper_mark_eV": -1.9}, "H 1s": {"electrons_per_atom": 0.4, "centre_eV": -7.75, "lower_mark_eV": -8.7, "upper_mark_eV": -5.0}}, "shares_within_0.3_eV_of_the_valence_band_top_percent": {"Ni 3d": 86, "C 2p": 3, "N 2p": 2, "the rest": 9}, "shares_within_0.3_eV_of_the_conduction_band_bottom_percent": {"N 2p": 41, "C 2p": 36, "H 1s": 1, "Ni 3d": 1, "Sr 4d": 1, "O 2p": 1, "the rest": 19}, "shares_of_the_highest_filled_state_percent": {"Ni 3d": 88, "C 2p": 3, "N 2p": 1, "the rest": 8}, "shares_of_the_lowest_empty_state_percent": {"N 2p": 41, "C 2p": 37, "H 1s": 2, "Sr 4d": 2, "the rest": 19}}, "ground_state": {"method": "r²SCAN+rVV10", "program": "our DFT code", "energy_above_hull_meV_per_atom": 178, "magnetic_order": "none"}, "run_times": {"this_property": ["Our DFT code, r²SCAN+rVV10 single point with density of states, 2 runs (50 atoms, 36 k-points, 392-point k-mesh for the density of states): 83 to 97 s each on 16 vCPUs (AMD EPYC).", "Of these, the runs added for the analysis of the shells (methods run: r²SCAN+rVV10) used 22 vCPU-minutes.", "Of these, the runs added for the analysis of the band edges (methods run: r²SCAN+rVV10) used 26 vCPU-minutes.", "A calculation may also rest on runs that weren't added for it."]}}